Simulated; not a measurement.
{"material": "amorphous Si₅₆Ge₂₄Na₁₅B₅ oxide", "family": "silicate glasses and oxynitrides", "design": {"base": "Si", "second": "Na", "second_percent": 15, "third": "B", "third_percent": 5, "fourth": "Ge", "fourth_percent": 24, "nitrogen": 0}, "nominal_atomic_percent": {"B": 1.82, "Ge": 8.73, "Na": 5.45, "O": 63.64, "Si": 20.36}, "method": "One cell of this glass, which learned potentials quenched from the melt and DFT then relaxed. One cell's values scatter about the glass's. Springs kept the hot anions from pairing. So fast a quench leaves more disorder than a real glass has, and the composition may really crystallise or unmix. VASP then calculated the cells in r²SCAN+rVV10 at one k-point, without spin. A cell counts as relaxed if no force is over 0.15 eV/Å. A learned potential proposes how the ions follow a strain or a field, and directions in which it slides are pinned. That can leave one cell's modulus a fifth too high. The moduli are Voigt's averages, an upper bound. Neighbours are counted within 1.32 times the cation's usual distance to its three nearest anions, and their means are over the cations. The mean bond length averages each kind of bond's median. The formation energy is from the elements' crystals and molecules, whose runs had their own cutoff and k-meshes, with no correction. The electrons' responses are plain r²SCAN's. The spectrum is of independent electrons on a finer mesh, with the empty bands raised by HSE06's shift. Tauc's line is fitted where α is 30,000 to 200,000 per cm, and no gap is given where it ends well below the cells' lowest transitions. The index is at 633 nm, from ε∞ in a finite field, with that spectrum's dispersion.", "check_against_measurements": {"summary": "Against measurements on dense films and bulk glasses of oxides and oxynitrides, this method's mean error, and its root-mean-square error in a change, were: density 1% low and 5% (45 cases); Young's modulus 18% low and 21% (29 cases); index 1% high and 3% (34 cases); dielectric constant κ 3% low and 37% (76 cases); Tauc gap 13% low and 23% (31 cases, and 1 with no value). Over amorphous materials of all sorts, they were 1% high and 2% for 50 bond lengths, and 1% high and 13% for 53 coordination numbers. No formation energy or thermal conductivity was compared.", "properties": {"density": {"bar": "met", "least_change_taken_as_resolved": "12%"}, "Young's modulus": {"bar": "missed, with an error in a change of 21% (23% among films), against a bar of 11% and 64% for predicting no change", "least_change_taken_as_resolved": "26%"}, "refractive index": {"bar": "missed, with an error in a change of 4.1% among films, against a bar of 3.5% and 19% for predicting no change", "least_change_taken_as_resolved": "7%"}, "dielectric constant κ": {"bar": "missed, with an error in a change of 37% (45% among films), against a bar of 15% and 90% for predicting no change", "least_change_taken_as_resolved": "57%"}, "Tauc gap": {"bar": "missed, with an error in a change of 23%, against a bar of 9% and 39% for predicting no change", "least_change_taken_as_resolved": "26%"}, "mean bond length": {"bar": "missed, with an error in a change of 2.7% among films, against a bar of 2% and 22% for predicting no change", "least_change_taken_as_resolved": "4%"}, "mean coordination number": {"bar": "missed, with an error in a change of 13% (15% among films), against a bar of 10% and 69% for predicting no change", "least_change_taken_as_resolved": "17%"}}}, "atoms_in_the_cell": {"B": 2, "Ge": 9, "Na": 6, "O": 64, "Si": 20}, "density_g_per_cm3": 2.619, "youngs_modulus_gpa": 54.396, "mean_coordination": 4.189, "mean_bond_length_angstrom": 1.808, "formation_energy_ev_per_atom": -2.535, "static_dielectric_constant": 4.756, "refractive_index": 1.501, "tauc_gap_ev": 5.528, "bulk_modulus_gpa": 40.284, "shear_modulus_gpa": 21.333, "electronic_dielectric_constant": 2.225, "hse06_gap_between_levels_at_gamma_ev": 5.49, "failures": [], "structure_from_the_learned_potential": {"cubic_cell_side_angstrom": 11.529, "positions_angstrom": {"B": [[4.763, 9.166, 10.492], [5.183, 11.323, 0.254]], "Ge": [[2.606, 10.628, 4.913], [7.511, 0.901, 1.211], [2.661, 3.901, 10.169], [8.586, 9.527, 10.091], [1.231, 0.151, 1.109], [2.405, 5.632, 1.087], [0.411, 9.396, 3.025], [8.648, 3.493, 11.139], [7.701, 6.394, 10.057]], "Na": [[1.835, 6.681, 4.239], [3.925, 4.369, 4.911], [9.705, 2.07, 2.708], [4.196, 8.051, 7.454], [1.403, 3.505, 2.791], [3.407, 8.533, 1.637]], "O": [[3.037, 6.065, 7.913], [1.92, 9.158, 4.258], [8.574, 1.688, 0.1], [9.301, 10.472, 11.359], [10.989, 10.307, 4.208], [0.545, 10.751, 8.829], [11.056, 0.481, 1.259], [3.648, 11.455, 3.759], [1.615, 4.479, 4.811], [10.607, 10.865, 6.719], [6.449, 11.123, 0.884], [5.246, 6.104, 6.979], [7.516, 5.049, 5.974], [9.131, 2.146, 7.158], [7.64, 6.406, 8.286], [9.766, 9.424, 8.795], [3.579, 10.225, 6.348], [11.514, 7.549, 0.05], [2.598, 2.4, 9.251], [7.316, 1.358, 8.91], [4.625, 9.859, 0.048], [1.778, 9.239, 10.607], [1.732, 0.265, 10.989], [6.156, 3.988, 3.938], [0.602, 5.53, 7.051], [2.023, 1.349, 2.149], [6.111, 6.086, 10.846], [6.77, 2.113, 2.266], [1.609, 10.159, 1.891], [1.288, 4.777, 9.515], [6.029, 4.263, 8.167], [5.411, 11.389, 7.922], [0.659, 5.447, 1.506], [1.002, 7.295, 9.073], [4.82, 8.461, 9.487], [7.305, 5.611, 1.51], [3.242, 6.171, 2.453], [9.779, 6.536, 1.792], [10.474, 1.274, 4.965], [2.501, 6.885, 11.347], [4.135, 4.648, 9.67], [4.237, 0.446, 1.16], [10.524, 9.497, 1.885], [9.349, 3.896, 1.3], [8.88, 5.293, 10.698], [0.474, 7.648, 2.756], [10.702, 3.775, 5.692], [6.888, 3.599, 11.238], [1.31, 0.177, 5.4], [9.806, 0.483, 8.986], [1.253, 2.914, 6.976], [8.168, 7.963, 10.656], [3.262, 1.163, 7.055], [8.642, 5.075, 3.595], [5.186, 4.238, 1.432], [9.341, 3.025, 9.582], [8.432, 2.835, 4.763], [3.093, 10.77, 8.913], [5.31, 0.447, 10.5], [3.719, 3.726, 7.149], [4.235, 2.414, 3.039], [2.579, 3.987, 0.386], [8.731, 0.041, 2.197], [7.15, 10.312, 9.519]], "Si": [[11.312, 6.838, 1.501], [2.69, 2.556, 7.622], [6.312, 0.146, 9.263], [3.847, 11.295, 7.587], [7.659, 4.262, 4.577], [6.301, 4.913, 0.43], [5.617, 3.184, 2.597], [1.278, 7.705, 10.618], [0.707, 4.192, 6.084], [3.605, 0.982, 2.517], [10.552, 10.76, 8.324], [9.706, 2.51, 5.73], [1.779, 10.654, 9.831], [6.732, 5.448, 7.338], [9.873, 10.824, 1.287], [1.489, 5.909, 8.359], [11.238, 11.406, 5.346], [4.421, 4.959, 8.049], [8.8, 5.282, 1.987], [8.868, 1.766, 8.709]]}}, "structure_relaxed_by_dft": {"cubic_cell_side_angstrom": 11.5, "positions_angstrom": {"B": [[4.748, 9.126, 10.467], [5.164, 11.294, 0.251]], "Ge": [[2.607, 10.595, 4.901], [7.498, 0.904, 1.21], [2.638, 3.871, 10.149], [8.565, 9.513, 10.074], [1.231, 0.158, 1.111], [2.399, 5.609, 1.083], [0.426, 9.362, 3.016], [8.652, 3.491, 11.113], [7.682, 6.393, 10.04]], "Na": [[1.847, 6.663, 4.241], [3.908, 4.33, 4.893], [9.701, 2.066, 2.677], [4.156, 8.026, 7.427], [1.371, 3.506, 2.757], [3.416, 8.519, 1.681]], "O": [[3.02, 6.042, 7.907], [1.932, 9.12, 4.244], [8.583, 1.691, 0.115], [9.266, 10.468, 11.34], [10.958, 10.254, 4.199], [0.569, 10.724, 8.786], [11.025, 0.491, 1.274], [3.657, 11.433, 3.765], [1.607, 4.462, 4.781], [10.572, 10.832, 6.701], [6.435, 11.094, 0.881], [5.221, 6.085, 6.966], [7.499, 5.032, 5.973], [9.13, 2.13, 7.139], [7.615, 6.417, 8.27], [9.76, 9.386, 8.791], [3.578, 10.184, 6.338], [11.48, 7.533, 0.041], [2.576, 2.374, 9.221], [7.318, 1.38, 8.9], [4.605, 9.834, 0.043], [1.781, 9.226, 10.586], [1.724, 0.284, 10.958], [6.13, 3.999, 3.926], [0.595, 5.506, 7.027], [2.014, 1.358, 2.158], [6.084, 6.072, 10.805], [6.764, 2.128, 2.26], [1.63, 10.139, 1.892], [1.263, 4.755, 9.498], [6.019, 4.254, 8.168], [5.415, 11.391, 7.884], [0.644, 5.424, 1.488], [0.988, 7.284, 9.043], [4.808, 8.42, 9.462], [7.273, 5.585, 1.5], [3.236, 6.147, 2.454], [9.741, 6.54, 1.797], [10.44, 1.263, 4.932], [2.497, 6.858, 11.307], [4.114, 4.63, 9.663], [4.22, 0.452, 1.156], [10.518, 9.469, 1.865], [9.341, 3.901, 1.303], [8.873, 5.297, 10.666], [0.488, 7.614, 2.742], [10.66, 3.769, 5.651], [6.884, 3.583, 11.193], [1.302, 0.172, 5.378], [9.798, 0.474, 8.977], [1.232, 2.895, 6.945], [8.12, 7.963, 10.661], [3.241, 1.149, 7.014], [8.614, 5.071, 3.594], [5.152, 4.221, 1.409], [9.365, 3.022, 9.564], [8.387, 2.818, 4.75], [3.112, 10.749, 8.9], [5.3, 0.452, 10.47], [3.704, 3.711, 7.134], [4.225, 2.415, 3.046], [2.554, 3.951, 0.398], [8.704, 0.038, 2.214], [7.141, 10.298, 9.474]], "Si": [[11.276, 6.821, 1.49], [2.669, 2.538, 7.593], [6.307, 0.168, 9.233], [3.851, 11.267, 7.562], [7.63, 4.255, 4.571], [6.271, 4.89, 0.408], [5.597, 3.186, 2.585], [1.278, 7.693, 10.587], [0.694, 4.177, 6.054], [3.595, 0.986, 2.518], [10.539, 10.723, 8.306], [9.674, 2.496, 5.701], [1.791, 10.639, 9.807], [6.712, 5.443, 7.331], [9.846, 10.8, 1.3], [1.465, 5.889, 8.343], [11.201, 11.366, 5.325], [4.405, 4.941, 8.041], [8.769, 5.28, 1.987], [8.875, 1.766, 8.696]]}}, "run_times": ["melt and quench on the learned potential PET-MAD-S 1.6 (with VASP's single points, to correct its pressure), 6 runs (97 to 104 atoms): 7,620 to 10,595 s each on 4 vCPUs (AMD EPYC).", "r²SCAN+rVV10 relaxation in VASP, 6 runs (97 to 104 atoms): 597 to 5,063 s each on 16 vCPUs (AMD EPYC).", "r²SCAN response to a field in VASP, 4 runs (99 to 104 atoms): 1,673 to 2,521 s each on 16 vCPUs (AMD EPYC).", "r²SCAN response to a field in VASP (again, by damped steps, as the Born charges had missed their sum rule), 4 runs (99 to 104 atoms): 2,055 to 2,753 s each on 16 vCPUs (AMD EPYC).", "r²SCAN+rVV10 force constants in VASP, 4 runs (99 to 104 atoms): 987 to 1,375 s each on 16 vCPUs (AMD EPYC).", "r²SCAN+rVV10 elastic constants in VASP, 6 runs (97 to 104 atoms): 1,480 to 3,343 s each on 16 vCPUs (AMD EPYC).", "HSE06 levels in VASP, 4 runs (99 to 104 atoms): 143 to 246 s each on 16 vCPUs (AMD EPYC).", "r²SCAN optical spectrum in VASP, 4 runs (99 to 104 atoms): 625 to 1,127 s each on 16 vCPUs (AMD EPYC, Intel Xeon)."]}